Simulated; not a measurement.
{"formula": "Tl2CeCu2S4", "space_group": "C2/m", "property": "Bader charges", "method": {"name": "r²SCAN, with Bader's analysis of the density", "program": "our DFT code", "known_error": "In our tests on over 100 crystals, our DFT code's and VASP's mean charges of an element differed by 0.01 e in the median, and by about 0.3 e at most, in perchlorates, where our DFT code's match a calculation with all the electrons."}, "notes": ["Sites are numbered by element in the order of the structure's list, and are given only where an element's atoms differ by 0.05 e or more.", "A Bader charge is not an oxidation state: in a salt it's usually smaller, and in an alloy it also counts how the atoms share the space.", "Our own script averages the atoms' charges, and gives any maximum of the density on a bond between two like atoms of a non-metal or metalloid to those atoms.", "The values leave out spin–orbit coupling.", "The remaining notes are on the crystal's structure and ground state.", "r²SCAN leaves the 4f electron of trivalent Ce at the Fermi level, which can make an insulator a metal. A partly filled 4f shell has several states in r²SCAN, and a calculation can end in one that is up to 0.1 eV per atom above the lowest.", "r²SCAN puts Cu's and Ag's filled d levels too high, so such a compound's gap is typically 0.6 to 1.1 eV too narrow, and can close.", "With spin–orbit coupling a gap in r²SCAN is usually too narrow, so it needn't be nearer the real one than the gap without."], "caution": "The crystal's structure or ground state is in some doubt; see the notes after the results.", "structure": {"cell": {"a": 14.388, "b": 3.964, "c": 7.675, "beta": 109.4}, "sites": [["Tl", "4i", 0.1403, 0, 0.5734], ["Ce", "2a", 0, 0, 0], ["Cu", "4i", 0.3186, 0, 0.0128], ["S", "4i", 0.2003, 0, 0.1669], ["S", "4i", 0.4746, 0, 0.2288]], "relaxed_in": "r²SCAN", "starting_structure": "a calculated one from the Alexandria database"}, "values": {"mean_charges_e": {"Tl": 0.63, "Ce": 1.9, "Cu": 0.49, "S": -1.03}, "charges_of_unlike_sites_e": {"S1": -1.0, "S2": -1.06}, "mean_basin_volumes_Å3": {"Tl": 29.9, "Ce": 18.2, "Cu": 12.7, "S": 25.8}}, "ground_state": {"method": "r²SCAN", "program": "our DFT code", "energy_above_hull_meV_per_atom": 0, "magnetic_order": "none"}, "notes_on_the_results": {"notes": ["The remaining notes are on the crystal's structure and ground state.", "Its Ce comes out tetravalent, with no moment, which is doubtful in a compound without N, O, F or Cl: in our tests Ce was trivalent in all 30 such compounds that had a gap and a measured structure, though most of their formulas ask for that. So the real crystal, if it exists, may have moments on Ce, and then a narrower gap or none, whatever the method's usual error."]}, "run_times": {"this_property": ["Our DFT code, r²SCAN single point with Bader charges (9 atoms, 200 k-points): 57 s on 4 vCPUs (AMD EPYC)."]}}